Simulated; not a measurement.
{"material": "amorphous SiO₂/largely crystalline HfO₂ with an oxide layer of Ti", "family": "dipole layers between amorphous silica and largely crystalline hafnia", "design": {"dopant": "Ti", "codopant": null, "share": 50}, "added_cations_1e14_per_cm2": {"Ti": 7.26}, "method": "Learned potentials made this structure. NEP89 quenched the two films, and PET-MAD relaxed them, and then, with every mass set to 25 u, melted the middle of the stack at 5000 K, held it at 3200 K for 4.5 ps, cooled it to 1400 K in 9 ps and then to 100 K, and relaxed it. r²SCAN at 500 eV (PAW, Γ point, dipole correction) then relaxed it for up to 12 steps, towards 0.12 eV/Å. Atoms tagged 0 stayed where the potentials put them, and those tagged 2 moved as one body. The undoped stacks' and crystalline oxides' values were calculated beforehand in the DFT code, with the same PAW files. A threshold shift is the vacuum step of a blank, which is the same stack with a layer of HfO₂, less this stack's.", "check_against_measurements": "This method missed its check: for six elements, differences between mean shifts were 0.32 V off, where 0.25 was allowed and predicting no change gives 0.44. That supports a large change's direction, and not its size. The other quantities are unchecked. Measured with Ti alone, in other stacks: about +0.25 V for 1 nm of its oxide (Maeng et al., Applied Physics Letters 96, 082905, 2010).", "limits": "There is no silicon channel, gate metal or fixed charge, and the layer was put at the interface by hand. The potentials have no explicit long-range electrostatics. PET-MAD's energies favour large dipoles more than r²SCAN's do, so it probably exaggerates differences between layers. The slab's free faces can set its gap. The melt's height is fixed by an assumed volume for each oxide, which the added thickness mostly repeats.", "note": "This is one small glass. Its step scatters from glass to glass by 0.6 to 1.2 V, depending on the layer, so only the mean of many is a prediction. A state's shares are as the DFT code divides it among the atoms, and another division would give other shares.", "zero_of_the_shifts": "The blank only adds HfO₂ to HfO₂, which should shift nothing, yet its vacuum step lies 0.26 ± 0.05 V from that of the stack with no layer, for an unknown cause. So the zero of these shifts is unsure by about that much, and those from the blank were mostly more negative than the measured ones. This layer's mean shift is negative from the blank and positive from the stack with no layer, so the calculation doesn't show which way it moves a threshold.", "threshold_shift_of_all_cells_V": {"mean": -0.029, "standard_error": 0.062, "cells": 127, "mean_from_the_stack_with_no_layer": 0.234}, "r2SCAN": {"vacuum_step_hafnia_less_silica_eV": -1.357, "slab_gap_eV": 3.039, "highest_filled_state_shares": {"Si": 0.0, "O": 0.93, "Hf": 0.07, "Ti": 0.0}, "lowest_empty_state_shares": {"Si": 0.0, "O": 0.19, "Hf": 0.03, "Ti": 0.78}, "threshold_shift_V": -0.169, "largest_force_left_eV_per_angstrom": 0.083, "dopants": {"Ti": {"effective_coordination_number": 4.15, "oxygen_bond_angstrom": 1.847, "share_of_its_oxygens_on_Si": 0.11, "share_of_its_oxygens_on_Hf": 0.7}}, "Si_O_Si_bridges": 46, "oxygens_on_one_Si": 4, "O_O_bonds": 0}, "structure_from_the_learned_potentials": {"cell_angstrom": [10.5, 10.5, 29.0], "elements": "Si Si O O Si O Si O Si Si O O O O O O Si O O Si O O Si O O O O O Si O O O O Si O O Si Si O O Si O Si Si O O Si Si O O O O O O Si O O O O O O O Si O O Si O Si Si O O Si O O O Hf Hf O Hf Hf O Hf Hf O O O O O O Hf O O O O O O O O O Hf Hf O O O Hf Hf O O O Hf O O O O Hf O Hf O O Hf Hf O Hf Hf Hf Hf O O O O O Hf O Hf O O O O O Hf O O O Hf Ti Ti Ti O O Ti O Ti O O Ti O O O O O O Ti Ti O O O O O", "tags": "101011110001111000100001101100000001100111100011101010011100011000010001112212221112122122111221222121121112122221211122121121211122221121211122111111111111111111111111", "positions_angstrom": [[0.446, 4.132, 11.796], [3.743, 7.962, 6.18], [9.26, 7.893, 12.703], [6.683, 7.696, 8.074], [8.883, 6.466, 11.962], [1.144, 7.729, 9.543], [5.91, 9.573, 12.035], [2.726, 5.626, 9.244], [7.82, 4.75, 7.232], [2.595, 2.684, 7.509], [5.491, 1.182, 6.346], [3.643, 3.178, 12.489], [4.518, 5.703, 12.475], [1.613, 2.954, 17.596], [5.651, 9.784, 10.452], [7.615, 5.301, 8.751], [2.109, 6.927, 8.489], [10.08, 1.79, 8.345], [5.99, 6.763, 10.439], [6.416, 6.373, 8.959], [4.412, 10.348, 8.308], [3.906, 3.559, 7.828], [4.159, 0.345, 6.772], [7.499, 9.767, 12.198], [5.538, 8.085, 12.575], [9.396, 4.462, 7.069], [6.215, 3.141, 12.26], [4.516, 1.542, 10.638], [6.806, 7.455, 6.463], [1.114, 6.364, 7.357], [6.284, 1.548, 8.842], [2.072, 2.208, 8.945], [2.573, 7.153, 5.327], [4.028, 4.717, 8.949], [5.128, 5.672, 8.296], [0.192, 3.588, 10.267], [10.024, 8.01, 9.62], [6.64, 1.864, 7.277], [7.368, 5.939, 6.207], [1.235, 0.157, 16.421], [0.537, 1.166, 12.431], [9.78, 5.16, 12.295], [9.056, 9.404, 12.067], [9.496, 8.738, 6.535], [3.752, 9.564, 5.879], [1.523, 3.654, 6.836], [4.844, 2.93, 11.414], [0.587, 2.15, 9.586], [4.656, 4.094, 10.288], [0.493, 5.216, 5.14], [10.03, 1.811, 15.089], [6.892, 3.44, 7.0], [0.415, 2.773, 12.716], [9.544, 8.254, 8.096], [1.056, 6.641, 5.765], [9.188, 6.807, 10.374], [9.666, 9.304, 10.555], [0.701, 1.077, 10.806], [3.296, 7.754, 7.744], [2.926, 1.389, 6.618], [8.011, 1.134, 6.879], [9.669, 0.265, 12.776], [3.21, 4.717, 12.795], [10.473, 7.84, 5.582], [5.292, 7.533, 5.847], [9.605, 1.288, 6.851], [10.063, 10.273, 6.47], [5.202, 0.554, 9.554], [0.107, 3.94, 6.132], [7.954, 8.522, 5.992], [10.096, 2.412, 5.743], [5.807, 6.588, 12.022], [8.269, 1.23, 16.794], [5.05, 7.782, 18.147], [1.957, 4.029, 22.044], [8.676, 0.528, 23.425], [4.968, 0.515, 14.865], [4.675, 7.534, 21.85], [3.43, 0.53, 23.435], [6.09, 2.279, 22.325], [2.181, 5.716, 16.757], [10.06, 7.283, 19.731], [10.395, 1.929, 17.057], [9.927, 4.032, 21.839], [4.186, 3.988, 17.429], [9.926, 0.531, 21.843], [4.726, 2.283, 23.801], [5.794, 9.287, 20.146], [4.675, 0.534, 21.847], [0.843, 5.78, 22.325], [3.436, 2.842, 19.548], [3.159, 9.195, 19.825], [5.814, 9.434, 15.855], [9.924, 7.531, 21.84], [1.956, 7.532, 22.045], [8.609, 9.623, 15.087], [9.974, 2.282, 23.799], [7.534, 9.281, 23.849], [7.533, 5.776, 23.854], [7.013, 7.705, 18.978], [6.09, 9.28, 22.327], [10.431, 0.43, 18.436], [5.128, 4.079, 14.874], [2.283, 2.28, 23.86], [8.31, 5.142, 16.99], [9.275, 0.01, 19.98], [2.724, 4.894, 14.316], [2.284, 9.281, 23.86], [8.524, 6.309, 18.925], [3.428, 7.53, 23.437], [7.205, 0.53, 22.034], [4.676, 4.037, 21.85], [1.955, 0.53, 22.047], [3.337, 5.533, 19.658], [0.843, 2.28, 22.329], [5.823, 2.307, 20.153], [1.619, 9.658, 18.42], [5.854, 6.132, 20.099], [9.975, 9.276, 23.8], [8.679, 7.526, 23.426], [1.705, 3.898, 19.501], [7.532, 2.278, 23.848], [4.599, 0.459, 19.698], [4.051, 7.398, 19.878], [0.842, 9.279, 22.328], [4.984, 4.206, 19.491], [7.206, 4.03, 22.035], [8.255, 1.602, 19.699], [2.653, 8.316, 17.232], [0.547, 9.209, 20.213], [7.202, 7.528, 22.041], [3.428, 4.03, 23.436], [9.974, 5.777, 23.796], [8.678, 4.027, 23.424], [0.728, 5.709, 20.153], [0.786, 2.431, 20.264], [4.725, 5.781, 23.811], [7.794, 4.331, 15.221], [2.282, 5.781, 23.856], [7.183, 2.234, 18.259], [3.673, 1.774, 15.708], [0.32, 7.961, 17.984], [4.727, 9.282, 23.806], [6.088, 5.778, 22.332], [7.503, 8.76, 16.268], [6.562, 3.558, 14.123], [0.931, 7.009, 16.439], [9.945, 6.031, 16.296], [6.742, 1.674, 14.633], [3.439, 2.248, 17.427], [3.013, 0.643, 18.383], [1.707, 9.849, 14.896], [1.859, 4.939, 11.9], [1.621, 0.395, 13.352], [3.677, 5.084, 15.857], [7.604, 9.381, 17.881], [7.33, 6.071, 12.445], [5.383, 1.264, 17.908], [9.213, 3.445, 17.678], [5.107, 0.107, 12.969], [7.266, 7.032, 16.837], [4.276, 8.248, 16.438], [8.488, 0.936, 15.01], [6.679, 4.166, 18.233], [1.02, 8.175, 14.986], [4.476, 6.711, 15.614], [8.478, 8.68, 20.047], [3.515, 9.541, 15.093]]}, "structure_after_r2SCAN": {"cell_angstrom": [10.5, 10.5, 29.0], "elements": "Si Si O O Si O Si O Si Si O O O O O O Si O O Si O O Si O O O O O Si O O O O Si O O Si Si O O Si O Si Si O O Si Si O O O O O O Si O O O O O O O Si O O Si O Si Si O O Si O O O Hf Hf O Hf Hf O Hf Hf O O O O O O Hf O O O O O O O O O Hf Hf O O O Hf Hf O O O Hf O O O O Hf O Hf O O Hf Hf O Hf Hf Hf Hf O O O O O Hf O Hf O O O O O Hf O O O Hf Ti Ti Ti O O Ti O Ti O O Ti O O O O O O Ti Ti O O O O O", "tags": "101011110001111000100001101100000001100111100011101010011100011000010001112212221112122122111221222121121112122221211122121121211122221121211122111111111111111111111111", "positions_angstrom": [[0.507, 4.125, 11.79], [3.743, 7.962, 6.18], [9.37, 7.877, 12.695], [6.683, 7.696, 8.074], [8.944, 6.464, 11.95], [1.162, 7.739, 9.54], [6.009, 9.583, 12.005], [2.726, 5.625, 9.243], [7.82, 4.75, 7.232], [2.595, 2.684, 7.509], [5.491, 1.182, 6.346], [3.746, 3.18, 12.492], [4.566, 5.73, 12.459], [2.017, 2.937, 17.477], [5.729, 9.792, 10.428], [7.615, 5.301, 8.751], [2.109, 6.927, 8.489], [10.08, 1.79, 8.345], [6.033, 6.776, 10.442], [6.416, 6.373, 8.959], [4.412, 10.348, 8.308], [3.906, 3.559, 7.828], [4.159, 0.345, 6.772], [7.6, 9.724, 12.185], [5.59, 8.115, 12.56], [9.396, 4.462, 7.069], [6.33, 3.116, 12.155], [4.52, 1.531, 10.63], [6.806, 7.455, 6.463], [1.114, 6.364, 7.357], [6.284, 1.548, 8.842], [2.072, 2.208, 8.945], [2.573, 7.153, 5.327], [4.028, 4.717, 8.949], [5.128, 5.672, 8.296], [0.231, 3.6, 10.26], [10.046, 8.009, 9.609], [6.64, 1.864, 7.277], [7.368, 5.939, 6.207], [1.626, 0.115, 16.294], [0.652, 1.148, 12.392], [9.826, 5.145, 12.278], [9.156, 9.388, 12.063], [9.496, 8.738, 6.535], [3.752, 9.564, 5.879], [1.523, 3.654, 6.836], [4.91, 2.92, 11.385], [0.594, 2.156, 9.575], [4.672, 4.089, 10.276], [0.493, 5.216, 5.14], [10.393, 1.771, 14.993], [6.892, 3.44, 7.0], [0.491, 2.751, 12.681], [9.544, 8.254, 8.096], [1.056, 6.641, 5.765], [9.21, 6.81, 10.364], [9.725, 9.305, 10.543], [0.731, 1.065, 10.766], [3.296, 7.754, 7.744], [2.926, 1.389, 6.618], [8.011, 1.134, 6.879], [9.779, 0.26, 12.752], [3.298, 4.707, 12.803], [10.473, 7.84, 5.582], [5.292, 7.533, 5.847], [9.605, 1.288, 6.851], [10.063, 10.273, 6.47], [5.215, 0.547, 9.55], [0.107, 3.94, 6.132], [7.954, 8.522, 5.992], [10.096, 2.412, 5.743], [5.856, 6.61, 12.024], [8.657, 1.187, 16.701], [5.482, 7.777, 17.994], [2.432, 4.015, 21.903], [9.152, 0.514, 23.285], [5.32, 0.526, 14.831], [5.151, 7.52, 21.71], [3.905, 0.516, 23.294], [6.566, 2.265, 22.184], [2.573, 5.691, 16.813], [10.489, 7.266, 19.59], [10.804, 1.901, 16.934], [10.403, 4.018, 21.699], [4.606, 3.992, 17.322], [10.402, 0.517, 21.703], [5.201, 2.269, 23.661], [6.246, 9.255, 20.002], [5.151, 0.52, 21.707], [1.319, 5.766, 22.185], [3.878, 2.839, 19.414], [3.618, 9.197, 19.702], [6.188, 9.385, 15.702], [10.4, 7.517, 21.7], [2.432, 7.518, 21.904], [8.995, 9.612, 14.996], [10.45, 2.268, 23.659], [8.01, 9.267, 23.708], [8.009, 5.762, 23.714], [7.457, 7.679, 18.83], [6.566, 9.266, 22.187], [10.871, 0.425, 18.313], [5.414, 4.068, 14.736], [2.759, 2.266, 23.72], [8.688, 5.101, 16.837], [9.738, 0.003, 19.858], [2.895, 4.86, 14.353], [2.76, 9.267, 23.719], [8.964, 6.291, 18.777], [3.904, 7.516, 23.296], [7.681, 0.516, 21.893], [5.151, 4.023, 21.709], [2.431, 0.516, 21.906], [3.798, 5.531, 19.563], [1.319, 2.266, 22.188], [6.285, 2.301, 20.005], [2.053, 9.65, 18.292], [6.312, 6.137, 19.953], [10.451, 9.262, 23.659], [9.155, 7.512, 23.286], [2.146, 3.905, 19.377], [8.008, 2.264, 23.708], [5.045, 0.423, 19.552], [4.502, 7.4, 19.745], [1.318, 9.265, 22.188], [5.424, 4.209, 19.375], [7.682, 4.016, 21.894], [8.709, 1.576, 19.582], [3.069, 8.284, 17.146], [1.004, 9.192, 20.075], [7.678, 7.514, 21.901], [3.904, 4.016, 23.295], [10.45, 5.763, 23.656], [9.154, 4.013, 23.284], [1.178, 5.709, 20.012], [1.253, 2.421, 20.128], [5.201, 5.767, 23.671], [8.106, 4.312, 15.081], [2.758, 5.767, 23.715], [7.62, 2.233, 18.171], [4.027, 1.795, 15.614], [0.723, 7.962, 17.844], [5.203, 9.268, 23.665], [6.564, 5.764, 22.192], [7.878, 8.689, 16.094], [6.845, 3.552, 13.985], [1.33, 6.962, 16.348], [10.362, 5.968, 16.194], [7.078, 1.68, 14.533], [3.838, 2.252, 17.338], [3.443, 0.633, 18.263], [2.047, 9.806, 14.764], [1.918, 4.924, 11.948], [1.782, 0.358, 13.23], [3.993, 5.058, 15.8], [7.994, 9.324, 17.693], [7.388, 6.099, 12.445], [5.822, 1.234, 17.77], [9.585, 3.406, 17.528], [5.288, 0.183, 12.926], [7.657, 6.96, 16.687], [4.666, 8.221, 16.308], [8.828, 0.929, 14.921], [7.099, 4.168, 18.109], [1.432, 8.105, 14.885], [4.79, 6.674, 15.476], [8.926, 8.676, 19.881], [3.861, 9.558, 15.018]]}, "run_times": ["melt and quench of 2 cells with the learned potential PET-MAD, 64 runs (168 atoms): 2,288 to 5,323 s each on 4 vCPUs (AMD EPYC, Intel Xeon).", "r²SCAN relaxation, 128 runs (168 atoms): 71 to 881 s each on 16 vCPUs (AMD EPYC, Intel Xeon).", "HSE06 single point, 4 runs (168 atoms): 429 to 846 s each on 16 vCPUs (AMD EPYC, Intel Xeon)."]}